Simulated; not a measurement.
{"film": "amorphous In–Ga oxide (In:Ga = 1:1)", "defect": "an oxygen vacancy", "series": "Oxygen vacancies in amorphous In–Ga oxide (In:Ga = 1:1), from site to site", "method": "Plane-wave PAW DFT in our DFT code, at the one k-point (¼, ¼, ¼) and at the film's own fixed lattice. r²SCAN found the structures, with the middle of a smooth cutoff at 330 eV in the searches and then at 540 eV. HSE06, DD-PBE0 and HISS are single points at those structures, at 510 eV. DD-PBE0 has 1/ε∞ = 0.275 of exact exchange, by the film's calculated ε∞, and HISS is a double range-separated hybrid. An even number of electrons was relaxed without spin, and then tested for a lower magnetic state in r²SCAN, but in the hybrids only at saddles with a narrow gap. \"HSE06, relaxed\" is no single point, but has each structure converged again in HSE06. At each charge DFT relaxed starting structures about the site, and for a full shell that stayed there a learned potential proposed more. The lowest form at the site was taken, which needn't be the lowest in the cell. Where hops were searched, it then settled, step by step, into any lower minimum that it reaches with its electrons kept, either over less than 0.2 eV or, if that minimum is no hop away, by a way no higher than its lowest hop. Values are for the settled form unless they say otherwise. A vacancy lies at that O site of the perfect film which is left over when all O are matched to those by the least movement, so it can move while trapped electrons stay on some of the same metals. An ionised one often settles at another site, and its main level then includes that move. Annealing, which wasn't done, would let an ionised one find lower sites and the glass close up further about it, and so raise its levels. A formation energy has the Fermi level at the conduction edge, counts O from ½O₂ and H from ½H₂ at rest, and has Kumagai and Oba's correction for a charge's images. A level (q/q′) is the Fermi level at which those charges tie. Levels are counted from the same method's conduction edge in the perfect cell, with its atoms at rest, so a negative one is in the gap and a positive one in the band. That edge is at Γ, from a 2×2×2 mesh. Electrons that spread over more than a quarter of the atoms are the band's, and give no value. Atoms' shares and charges, lengths and harmonic wavenumbers are r²SCAN's. A free energy adds the ideal gas and three modes for each atom that comes or goes, and no other change in the film's vibrations or edges. To see whether the glass itself had relaxed, each full shell's form was undone, with any missing O put back in the best of up to 25 holes. A form one hop away wasn't, and may include such a gain. It's the end of one of the lowest few hops, and others may end lower. In, Ga and Zn count as bonded to O within 2.65, 2.35 and 2.5 Å, and to H within 2.45, 2.2 and 2.25. A bond to O is broken or made if it passes that by 0.15 Å on both sides. Coordinates are in Å from the O, the vacant site, the H or the middle of two H.", "film's_making": "The film is modelled by 8 cubic, periodic and stoichiometric cells of 180 atoms, with no surface and no hydrogen of their own. A learned potential cooled each from a melt, at 10 K/ps from 1,900 to 700 K, at no pressure. r²SCAN relaxed the cells to zero pressure, though a cube keeps a shear stress of about 1 GPa, and aged them: it put a vacancy (neutral, and +2) or a proton at each O, or a hydride beside each metal atom, relaxed, undid that and relaxed again, and kept any form that was over 0.04 eV lower with no O–O or metal–metal bond. A wider search can still find lower ones. A sputtered or ALD film isn't made so, and its structure may differ.", "known_errors": "At 34 sites r²SCAN's search was repeated with twice the effort and another seed. Of their 60 forms, 49 kept their energy within 0.05 eV. Seven came out lower, by up to 0.4 eV (about 30% of r²SCAN's gap), and four higher, by up to 0.75. Forms in five compositions were relaxed again in cells eight times as large, in r²SCAN at the lower cutoff and with no new search. Some bare vacancies then gave their electrons to the band, and fell by 0.4 to 1.5 eV (30% of r²SCAN's gap or more), so the small cell can hold forms that a film wouldn't. They were all three neutral ones whose filled level lay within 0.3 eV of the conduction edge, three of 13 from there to 0.7, and seven of nine at +1 within 0.6, but none of 13 deeper forms. With electrons kept at the defect, 39 levels moved by 0.05 eV (root mean square; 4% of that gap), and 81 formation energies by 0.06, but 20 others, in which more than five atoms move over 0.5 Å, by 0.18 (15%). At the same structures, 16 r²SCAN levels differed in VASP by 0.04 eV, and 40 formation energies by 0.07 (root mean squares; 3 and 5% of the gap). From each method's conduction edge, 29 levels lay on average 0.57 eV higher in r²SCAN than in the RPA with G₀W₀'s edge, and 0.40 higher in HSE06 (19 and 14% of G₀W₀'s gap). DD-PBE0's and HISS's differed from the RPA's by 2 and 5% of it (root mean squares), though their gaps are 17% wider. Where the ionised vacancy barely stays at its site, how far it settles depends on the search. ", "lab_check": "We found no measured thermodynamic level or formation energy of this defect in an amorphous film, so those and their trends with composition are unchecked. In crystalline ZnO, each method makes the vacancy deep, with no stable +1 charge, as is observed. Its filled level's depth there was 32% (1.0 eV) less than its absorption peak's energy in HSE06, which misses our bar of 0.8 eV, and 9 to 11% less in DD-PBE0 and HISS. With no bar set, 53 neutral vacancies' filled levels in amorphous InGaZnO₄ were compared with the mean optical depths of states in two sorts of transistor, which were put down to vacancies only by comparison with DFT. On average HSE06's were 17 and 31% too shallow, DD-PBE0's 36 and 13% too deep, and HISS's within 15%. HSE06's gap of amorphous InGaZnO₄ is 21% under measured ones, and DD-PBE0's and HISS's are 8 to 9% over.", "cell": {"atoms": "In36 Ga36 O108", "side_Å": 13.31, "film's_density_g/cm³": 6.02}, "site": "cell 4, site 131 (In2Ga), an O that was chosen at random, apart from its cell's others", "that_O_in_the_perfect_film": {"its_metals_(and_how_many_O_each_has)": "Ga at 1.83 Å (4 O), In at 2.09 Å (5 O), In at 2.10 Å (6 O)", "Bader_charge_e": -1.29, "electron's_potential_energy_over_the_mean_at_O_eV": 0.13, "atoms_within_3.5_Å_xyz": "O 0.00 0.00 0.00; Ga 0.07 1.11 -1.46; In 0.84 0.70 1.78; In -1.60 -1.18 0.65; O -0.91 -0.24 2.64; O 2.60 1.05 0.70; O 1.59 0.66 -2.41; O -2.97 -0.02 -0.51; O -0.25 2.89 -1.04; O -1.15 0.69 -2.80; O -0.21 2.46 2.18; O 2.79 -1.72 -0.69; O -1.55 -2.94 -0.57"}, "cell's_gap_eV": {"r²SCAN": 1.42, "HSE06": 2.5, "DD-PBE0": 3.45, "HISS": 3.5, "HSE06, relaxed": 2.54}, "calculated_static_permittivity_in_the_correction": 12.9, "charges": [{"charge": "+2", "starting_structures": "28, of which 1 went to another place or bonding", "film's_change": {"furthest_move": "In by 1.47 Å", "move_over_0.5_Å": "2 In, 8 O and 2 Ga", "bonds_broken": "6 In–O and 3 Ga–O", "bonds_made": "3 In–O and 4 Ga–O"}, "atoms_within_3.5_Å_xyz": "O -0.35 1.85 -0.28; In 0.75 1.13 1.57; O -0.83 -0.26 2.08; In -1.82 -1.41 0.49; Ga 0.21 1.63 -2.02; O 0.03 -1.62 -2.25; O 2.54 1.07 0.55; O 1.75 0.82 -2.49; O -3.11 -0.23 -0.63; O -1.04 0.80 -3.06; O 2.78 -1.68 -0.78", "formation_energy_eV": {"r²SCAN": 3.04, "HSE06": 3.3, "DD-PBE0": 4.15, "HISS": 4.47, "HSE06, relaxed": 3.36}, "of_which_the_images'_correction_in_r²SCAN_eV": 0.22}, {"charge": "+1", "starting_structures": "3, of which 2 gave electrons to the conduction band", "trapped_electrons": {"of_the_highest_filled_level": "Ga with 3 O has 20% (and gains 0.35 e), In with 4 O has 13% (and gains 0.23 e), In with 5 O has 10% (and gains 0.19 e)", "closest_of_those_metals": "In–In at 3.39 Å, against 3.29 in the perfect film"}, "film's_change": {"furthest_move": "O by 0.16 Å"}, "trapped_electrons'_Kohn–Sham_level_eV": {"r²SCAN": -0.86, "HSE06": -1.34, "DD-PBE0": -2.17, "HISS": -1.85, "HSE06, relaxed": -1.28}, "formation_energy_eV": {"r²SCAN": 4.63, "HSE06": 4.72, "DD-PBE0": 5.19, "HISS": 5.57, "HSE06, relaxed": 4.74}, "of_which_the_images'_correction_in_r²SCAN_eV": 0.13}, {"charge": "0", "starting_structures": "25, of which 6 gave electrons to the conduction band", "trapped_electrons": {"of_the_highest_filled_level": "Ga with 3 O has 19% (and gains 0.61 e), In with 4 O has 14% (and gains 0.43 e), In with 5 O has 8% (and gains 0.24 e)", "closest_of_those_metals": "Ga–In at 2.97 Å, against 3.36 in the perfect film"}, "film's_change": {"furthest_move": "In by 0.21 Å"}, "atoms_within_3.5_Å_xyz": "Ga 0.03 1.05 -1.29; In 0.76 0.76 1.57; In -1.55 -1.14 0.66; O -0.91 -0.22 2.60; O 1.55 0.63 -2.31; O 2.63 1.05 0.66; O -2.90 0.02 -0.50; O -1.14 0.68 -2.71; O -0.26 2.89 -1.04; O -0.25 2.49 2.14; O -1.50 -2.88 -0.57; O 2.78 -1.70 -0.69", "trapped_electrons'_Kohn–Sham_level_eV": {"r²SCAN": -1.01, "HSE06": -1.58, "DD-PBE0": -2.42, "HISS": -2.11}, "formation_energy_eV": {"r²SCAN": 4.06, "HSE06": 3.92, "DD-PBE0": 3.99, "HISS": 4.41}, "a_lower_form_one_hop_away": {"hop": "the vacancy moves", "barrier_in_r²SCAN_eV": 1.12, "formation_energy_eV": {"r²SCAN": 2.25, "HSE06": 2.04, "DD-PBE0": 2.07, "HISS": 2.35, "HSE06, relaxed": 2.04}}}], "level_(+2/0)_from_the_conduction_edge_eV": {"r²SCAN": 0.51, "HSE06": 0.31, "DD-PBE0": -0.08, "HISS": -0.03}, "that_level_with_the_lower_forms_one_hop_away_eV": {"r²SCAN": -0.39, "HSE06": -0.63, "DD-PBE0": -1.04, "HISS": -1.06, "HSE06, relaxed": -0.66}, "stable_charge_at_the_conduction_edge,_before_any_hop": {"r²SCAN": "+2", "HSE06": "+2", "DD-PBE0": "0", "HISS": "0"}, "those_methods_agree_on_it": false, "levels_with_every_charge_at_the_chosen_site_eV": {"(+2/+1)": {"r²SCAN": 1.59, "HSE06": 1.43, "DD-PBE0": 1.04, "HISS": 1.1, "HSE06, relaxed": 1.39}, "(+1/0)": {"r²SCAN": -0.57, "HSE06": -0.8, "DD-PBE0": -1.2, "HISS": -1.15}}, "correlation_energy_U_there,_the_second_electron's_level_less_the_first's_eV": {"r²SCAN": -2.16, "HSE06": -2.23, "DD-PBE0": -2.24, "HISS": -2.25}, "notes": ["At charge +2, the film doesn't go back once the defect is undone, but in r²SCAN stays 0.41 eV over where it began.", "At charge 0, relaxing in HSE06 led to another structure, with a move of 0.6 Å, so that has no value.", "In r²SCAN and HSE06, the other charge is the stable one after that hop."], "note_on_the_runs": "A run of rough relaxations has up to four, with the time of all and the steps of the longest.", "run_times": ["rough r²SCAN relaxations of a search, in our DFT code, 32 runs (179 to 180 atoms): 67 to 811 s each on 8 vCPUs (AMD EPYC).", "relaxations with a learned potential, and not DFT, 2 runs (179 atoms): 6 to 9 s each on one shared H100.", "r²SCAN relaxation and single point, in our DFT code, 4 runs (179 to 180 atoms): 264 to 489 s each on 8 vCPUs (AMD EPYC).", "single points in HSE06, DD-PBE0, HISS, with the search for lower states, in our DFT code, 4 runs (179 to 180 atoms): 39 to 173 s each on one H200.", "HSE06 relaxation and single point, in our DFT code, 4 runs (179 to 180 atoms): 21 to 73 s each on one H200.", "the molecule O₂ in each method, in our DFT code (2 atoms): 256 s on 8 vCPUs (AMD EPYC).", "r²SCAN force constants by finite differences, in our DFT code (180 atoms): 295 s on 8 vCPUs (AMD EPYC).", "rough r²SCAN relaxations of a search, in our DFT code (180 atoms): 12 s on one H200.", "r²SCAN relaxation and single point, in our DFT code (180 atoms): 20 s on one H200.", "single points in r²SCAN, HSE06, DD-PBE0, HISS, with the search for lower states, in our DFT code (180 atoms): 140 s on one H200.", "single points in HSE06, with the search for lower states, in our DFT code (180 atoms): 45 s on one H200."]}